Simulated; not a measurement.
{"formula": "CoSi2", "space_group": "Fm-3m", "property": "plasma frequency and Fermi velocity", "method": {"name": "r²SCAN", "program": "The DFT code and BoltzTraP2 26.3.1", "known_error": "In our tests on 28 metals, its plasma frequencies missed the measured ones by 13% in the median and were mostly too high, most of all in the magnets Fe and FeSn, at 1.7 and 2.6 times the measured."}, "notes": ["BoltzTraP2 interpolated the bands from 172 irreducible k-points. The sums over the Fermi surface are at 300 K, without spin–orbit coupling. The plasma frequency is Drude's, unscreened. All electrons are taken to have one mean free path λ, which isn't calculated. Correlations that make electrons heavier are left out."], "structure": {"cell": {"a": 5.315}, "sites": [["Co", "4a", 0, 0, 0], ["Si", "8c", 0.25, 0.25, 0.25]], "relaxed_in": "r²SCAN", "starting_structure": "a measured one from the Crystallography Open Database"}, "values": {"plasma_frequency_eV": 6.54, "rms_fermi_velocity_1e5_m_per_s": 7.98, "resistivity_times_mean_free_path_1e-16_ohm_m2": 9.33}, "measured": ["The measured plasma energy is 5.8 eV, by ellipsometry and spectrophotometry, on an epitaxial film (Wu et al., Journal of Applied Physics, 1992).", "Measured: plasma energy 5.8 eV (optical)."], "ground_state": {"method": "r²SCAN", "program": "dft", "energy_above_hull_meV_per_atom": 0, "magnetic_order": "none"}, "run_times": {"this_property": ["r²SCAN single point with band energies, 3 runs (3 atoms, 11×11×11 k-mesh): from 2 s (bands at 72 k-points) to 2 s (bands at 320 k-points) on 4 vCPUs (AMD EPYC), summing to 6 s.", "BoltzTraP2, band interpolation and Boltzmann transport, 2 runs (3 atoms, 3 bands): 11 s (72 irreducible k-points) and 11 s (172 irreducible k-points) on 4 vCPUs (Intel Xeon).", "Together these used 1.9 vCPU-minutes."]}}